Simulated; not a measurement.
{"formula": "Cs2Tm2US6", "space_group": "C2/m", "property": "relaxed structure and formation energy", "method": {"name": "r²SCAN+rVV10", "program": "our DFT code", "known_error": "On compounds of Pa to Cm in our tests, with or without rVV10, it missed over 50 measured formation enthalpies by 0.07 to 0.08 eV per atom and 147 volumes by 2.2% on average. Its competing phases and elements may have used any of our builds. Put on one zero, their energies agreed within 0.13 meV per atom in nine of ten, but about one magnetic run in fifty ended in another state."}, "notes": ["A learned potential took the relaxation's first steps, and DFT finished it. No distortion of lower symmetry was looked for, except any that an order of spins or orbitals brings, so the crystal may be unstable against one.", "The values with spin–orbit coupling rest on a further run, with no atom moved and the spins started along c. All the others leave it out. With Pa to Cm we haven't tested the coupling's effect on the formation energy against measurement, and it can differ much between functionals and between programs.", "The hull is built from a list of measured and predicted phases of these elements, in the same method. Most of those were relaxed by a learned potential and then loosely by DFT, which in a few left the potential's cell as it was.", "A label such as S1 counts that element's sites, in the structure's order.", "The formation energy is relative to bcc Cs, hcp Tm (taken without spin, though weak 5d moments would lower that metal by about 25 meV per atom in r²SCAN with 4f frozen), α-U and orthorhombic S₈.", "Our list of phases has no other structure of this formula, so none was compared.", "Tm is calculated as trivalent, with its 4f electrons held in the core, so their moment and levels are left out. Its PAW file is pslibrary's, regenerated with an added f projector that was set by agreement with VASP.", "Holding 4f in the core leaves false steps in formation energy from one lanthanide to the next. The energy above the hull mostly cancels these steps. A frozen 4f shell overstates the lanthanides' contraction. In our r²SCAN tests against measured cells, insulators' volumes were typically 2% too large with Pr or Nd and 1 to 2% too small with Dy to Tm, against 0.5% too large with Y, La or Lu. Tm's empty 4f level may really lie below the conduction band, and narrow the gap.", "A partly filled 5f shell has several states in r²SCAN, and a calculation can end in one that is up to 0.1 eV per atom above the lowest, with another gap and another ranking of the magnetic orders.", "The moments on uranium are the spins alone, without the orbital moment, which opposes the spin and is usually as large or larger. The real moments on uranium, and their order, may be quite different, or they may vanish.", "Uranium has no stable isotope, so this crystal is radioactive.", "Its gap is called direct or indirect in the zone of the magnetic cell, which is twice as large as the crystal's primitive cell and folds its bands. r²SCAN puts the filled 5f levels of uranium too high and the empty ones too low, so the real gap may be much wider than r²SCAN's.", "In our tests on compounds of Th, Pa and U, spin–orbit coupling's change in the formation energy was up to 0.08 eV per atom more positive in VASP than in our DFT code.", "With spin–orbit coupling a gap in r²SCAN+rVV10 is usually too narrow, so it needn't be nearer the real one than the gap without.", "Its values with spin–orbit coupling are our DFT code's without it, plus the changes that VASP finds in r²SCAN, since our DFT code can't add it with our PAW files that hold 4f electrons in the core.", "r²SCAN+rVV10 can choose the wrong magnetic order, or give one to a crystal that really has none."], "caution": "Some of these results are doubtful; see the notes after them.", "structure": {"cell": {"a": 6.865, "b": 11.95, "c": 8.483, "beta": 105.93}, "sites": [["Cs", "4g", 0, 0.1674, 0], ["Tm", "4h", 0, 0.3332, 0.5], ["U", "2c", 0, 0, 0.5], ["S", "4i", 0.2744, 0, 0.3228], ["S", "8j", 0.2266, 0.1678, 0.6774]], "relaxed_in": "r²SCAN+rVV10", "before_relaxation": {"source": "a calculated one from the Alexandria database", "space_group": "C2/m", "cell": {"a": 6.93, "b": 12.019, "c": 8.578, "beta": 105.95}, "sites": [["Cs", "4g", 0, 0.168, 0], ["Tm", "4h", 0, 0.3333, 0.5], ["U", "2c", 0, 0, 0.5], ["S", "4i", 0.2717, 0, 0.3248], ["S", "8j", 0.2251, 0.1665, 0.6755]]}}, "values": {"formation_energy_eV_per_atom": -2.084, "energy_above_hull_meV_per_atom": 0, "band_gap_eV": 0.97, "gap_is_direct": false, "least_direct_gap_eV": 0.98, "density_g_per_cm3": 5.13, "volume_Å3_per_atom": 30.42, "magnetic_order_without_4f_moments": "antiferromagnetic", "kind_of_order_is_decided_in_this_method": true, "net_moment_without_4f_moments_μB_per_formula_unit": 0.0, "formation_energy_with_spin_orbit_eV_per_atom": -2.072, "band_gap_with_spin_orbit_eV": 0.85, "dimensions_of_bonding": 3, "is_polar": false, "nearest_neighbours_Å": {"Tm–S": 2.7, "U–S": 2.71, "Cs–S": 3.47}, "neighbours": {"Cs": "6 S (2 at 3.47 and 4 at 3.50 Å)", "Tm": "6 S (2 at 2.70 and 4 at 2.71 Å) [TmS₆ octahedron, angles 85 to 94°]", "U": "6 S (2 at 2.71 and 4 at 2.72 Å) [US₆ octahedron, angles 85 to 95°]", "S1": "2 Tm at 2.71 Å, 1 U at 2.71 Å and 2 Cs at 3.50 Å", "S2": "2 Tm at 2.70 and 2.71 Å, 1 U at 2.72 Å and 2 Cs at 3.47 and 3.50 Å"}, "shortest_distances_of_other_pairs_Å": {"Cs–Cs": 3.96, "Tm–Tm": 3.97, "Tm–U": 3.97}, "lowest_mixture_of_other_formulas": [{"formula": "CsTm3S5", "space_group": "Pnma", "share_of_atoms": 0.409, "formation_energy_eV_per_atom": -2.346, "structure_is_by_analogy": true}, {"formula": "Cs2U2S5", "space_group": "Cmce", "share_of_atoms": 0.409, "formation_energy_eV_per_atom": -1.762, "structure_is_from": "Alexandria"}, {"formula": "CsTmS2", "space_group": "P6_3/mmc", "share_of_atoms": 0.182, "formation_energy_eV_per_atom": -2.178, "structure_is_from": "the Materials Project"}], "energy_above_that_mixture_meV_per_atom": -8}, "notes_on_the_results": {"notes": ["Through its 6 S, Tm shares edges with 3 Tm and 3 U. Through its 6 S, U shares edges with 6 Tm. That count leaves out Cs.", "In its magnetic order, a distortion strains the crystal by up to 0.3%, which is averaged out in the structure that is given.", "In VASP's r²SCAN, the gap with spin–orbit coupling is 0.73 eV, against 0.85 eV without it. Its band edges weren't searched for again with spin–orbit coupling, so its gap with that may be too wide."]}, "run_times": {"relaxation_and_ground_state": ["The learned potential PET-OMat, first guess at the structure, which DFT may not use (11 atoms): 9 s on 4 vCPUs (AMD EPYC).", "Our DFT code, r²SCAN+rVV10 single point, 2 runs (11 atoms): 21 s (75 k-points, light settings) and 33 s (30 k-points, spin-polarised) on 4 vCPUs (Intel Xeon).", "Our DFT code, r²SCAN+rVV10 single point, 14 runs (spin-polarised): from 8 s (11 atoms, 80 k-points, light settings) to 73 s (22 atoms, 40 k-points, light settings) on 16 vCPUs, summing to 6.0 min.", "Our DFT code, r²SCAN+rVV10 relaxation (11 atoms, 75 k-points, spin-polarised, 5 steps): 2.3 min on 16 vCPUs (Intel Xeon).", "Our DFT code, r²SCAN+rVV10 relaxation (22 atoms, 36 k-points, spin-polarised, 5 steps): 10 min on 32 vCPUs (Intel Xeon).", "Our DFT code, r²SCAN+rVV10 relaxation, with its SCF unconverged (22 atoms, 36 k-points, spin-polarised): 3.6 min on 16 vCPUs (Intel Xeon).", "Our DFT code, r²SCAN+rVV10 single point with band energies, 2 runs (22 atoms, 64 k-points, spin-polarised): 2.0 min (bands at 31 k-points) and 2.2 min (bands at 100 k-points) on 16 vCPUs (Intel Xeon)."]}}